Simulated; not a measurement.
{"formula": "TlHCO2", "space_group": "Pnna", "property": "refractive index and optical absorption", "method": {"name": "r²SCAN by independent particles, moved to HSE06's gap, without excitons, local fields, phonons or spin–orbit coupling", "program": "dft", "known_error": "In our tests on 54 crystals with direct gaps over 1.2 eV, it missed the refractive index measured below the gap by 3% on average, while Abbe numbers were about a quarter too high, and absorption near the edge was often only half the measured."}, "notes": ["If p, d or f levels of Tl form a band edge, spin–orbit coupling mixes them, which can shrink the spread between polarisations.", "The onsets share the error of HSE06's gap. In our tests on 56 compounds of Tl, Pb or Bi, HSE06 without spin–orbit coupling missed the measured gap by 0.5 eV on average, and was usually too wide.", "The remaining notes are on the crystal's structure and ground state.", "The gap in r²SCAN is typically 20 to 30% too narrow, by our tests.", "With spin–orbit coupling a gap in r²SCAN is usually too narrow, so it needn't be nearer the real one than the gap without."], "caution": "Some of these results are doubtful; see the notes after them.", "structure": {"cell": {"a": 6.759, "b": 7.926, "c": 5.814}, "sites": [["Tl", "4c", 0.25, 0, 0.2364], ["H", "4d", 0.6659, 0.25, 0.25], ["C", "4d", 0.8296, 0.25, 0.25], ["O", "8e", 0.0842, 0.6702, 0.592]], "relaxed_in": "r²SCAN", "starting_structure": "a calculated one from the Materials Project"}, "values": {"refractive_index_at_long_wavelengths": 1.84, "electronic_permittivity": 3.39, "refractive_index_at_589_nm": 1.89, "refractive_index_at_589_nm_by_polarisation": {"along a": 1.9, "along b": 1.85, "along c": 1.92}, "birefringence_at_long_wavelengths": 0.072, "birefringence_at_589_nm": 0.078, "abbe_number": 24, "onset_of_direct_absorption_at_1_per_μm_eV": 4.43, "onset_above_band_gap_eV": 0.01, "onset_of_direct_absorption_at_10_per_μm_eV": 4.75, "direct_absorption_at_589_nm_per_μm": 0, "efficiency_of_an_ideal_solar_cell_0.5_μm_thick_by_direct_absorption_percent": 0.0}, "ground_state": {"method": "r²SCAN", "program": "dft", "energy_above_hull_meV_per_atom": 106, "magnetic_order": "none"}, "notes_on_the_results": {"notes": ["Every transition is moved up by 0.70 eV, which makes the least direct gap 4.41 eV, as in HSE06. That is also its band gap.", "The transition across r²SCAN's least direct gap, at Γ, is allowed: its Kane energy 2|p|²/m is 2.89 eV, as a mean over polarisations (8.7 along a, 0.00 along b and 0.00 along c).", "Some polarisation reaches 1 per μm at 4.41 eV, and at 4.74 eV all of them do, a spread of 0.33 eV. By axis, it is first reached at 4.41 eV along a, 4.74 eV along b and 4.72 eV along c.", "Up to 11 eV, the mean ε₂, smoothed, has a peak of 4.8 at 7.3 eV.", "Spin–orbit coupling, which is left out, narrows the least direct gap by 0.23 eV, and may move the onsets by as much.", "The remaining notes are on the crystal's structure and ground state.", "The crystal's relaxation began in space group Pna2_1 with 20 atoms in the primitive cell, and ended within 0.03 Å of the higher symmetry of space group Pnna."]}, "run_times": {"this_property": ["HSE06 single point with band energies (20 atoms, 24 k-points, bands at 3 k-points): 24 s on 16 vCPUs (AMD EPYC).", "r²SCAN single point with independent-particle optics, 2 runs (20 atoms, 48 k-points): 26 s (1 k-point for the optics, 37 empty bands) and 5.5 min (65 empty bands) on 4 vCPUs (AMD EPYC).", "Together these used 30 vCPU-minutes."]}}